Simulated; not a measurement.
{"formula": "VSiO3", "space_group": "C2/c", "property": "electronic permittivity and Born charges", "method": {"name": "HSE06 perturbation theory, with the ions held, on the structure from r²SCAN+U (U = 1 eV on V), in its magnetic order", "program": "dft", "known_error": "In our tests of HSE06 on 15 magnetic insulators, beside four in which it gave no value or didn't finish, the electronic permittivity was typically 6% from the measured one, and no crystal's mean error was much over 10%, except in two compounds of Eu, whose values were 20 and 51% too high."}, "notes": ["The indices and the reflectance, at normal incidence, hold well below the gap and above the vibrations, and the polarisability is by Clausius and Mossotti's relation. A single permittivity is a mean over directions, and the single index and the reflectance follow from the mean electronic permittivity. The principal indices are listed lowest first, and the birefringence is their spread.", "Tensors have x along a and y in the plane of a and b, and a Born tensor is that of the atom at its site's listed position, with a row for each direction of the field. An element's sites are numbered in the structure's order.", "The structure's stability wasn't tested in HSE06.", "The remaining notes are on the crystal's structure and ground state.", "In our tests on oxides, the gap in r²SCAN with a U missed measured ones by 0.5 eV on average, and was about as often too wide as too narrow.", "r²SCAN+U can choose the wrong magnetic order, or give one to a crystal that really has none."], "values": {"electronic_permittivity": 3.39, "refractive_index": 1.84, "principal_refractive_indices": [1.796, 1.836, 1.889], "birefringence": 0.093, "reflectance_below_the_gap": 0.088, "electronic_polarisability_Å3_per_formula_unit": 5.57, "electronic_permittivity_tensor": [[3.23, 0, 0.01], [0, 3.37, 0], [0.01, 0, 3.57]], "born_charges_e": [{"site": "V1", "mean": 1.98, "tensor": [[1.87, 0, 0.12], [0, 2.21, 0], [0.11, 0, 1.87]]}, {"site": "V2", "mean": 2.14, "tensor": [[2.05, 0, 0.06], [0, 2.0, 0], [0.09, 0, 2.37]]}, {"site": "Si", "mean": 3.42, "tensor": [[3.53, 0.27, 0.17], [0.04, 3.29, 0.14], [0.15, 0.02, 3.45]]}, {"site": "O1", "mean": -1.79, "tensor": [[-1.6, -0.59, -0.33], [-0.55, -1.95, -0.28], [-0.29, -0.14, -1.83]]}, {"site": "O2", "mean": -1.81, "tensor": [[-2.3, -0.04, -0.22], [0.01, -1.56, 0.04], [-0.24, 0.02, -1.56]]}, {"site": "O3", "mean": -1.88, "tensor": [[-1.59, -0.16, 0.29], [-0.21, -1.89, -0.45], [0.27, -0.48, -2.18]]}]}, "structure": {"cell": {"a": 9.578, "b": 8.985, "c": 4.973, "beta": 100.28}, "sites": [["V", "4e", 0, 0.0936, 0.25], ["V", "4e", 0, 0.7263, 0.25], ["Si", "8f", 0.2007, 0.4103, 0.2916], ["O", "8f", 0.1248, 0.2679, 0.1453], ["O", "8f", 0.1272, 0.0928, 0.6483], ["O", "8f", 0.1475, 0.4434, 0.5891]], "relaxed_in": "r²SCAN+U (U = 1 eV on V)", "starting_structure": "a calculated one from the Materials Project"}, "ground_state": {"method": "r²SCAN+U", "program": "dft", "energy_above_hull_meV_per_atom": 19, "magnetic_order": "antiferromagnetic"}, "run_times": {"this_property": ["HSE06 single point (20 atoms, 24 k-points, spin-polarised): 47 s on 16 vCPUs (AMD EPYC).", "HSE06 DFPT permittivity and Born charges with their ground state (20 atoms, 24 k-points, spin-polarised): 17 min on 32 vCPUs (AMD EPYC).", "Together these used 9.3 vCPU-hours."]}}